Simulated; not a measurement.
{"formula": "RaPdCl6", "space_group": "R-3m", "property": "refractive index and optical absorption", "method": {"name": "r²SCAN+rVV10 by independent particles, moved to HSE06's gap, without excitons, local fields, phonons or spin–orbit coupling", "program": "dft", "known_error": "In our tests on 54 crystals with direct gaps over 1.2 eV, it missed the refractive index measured below the gap by 3% on average, while Abbe numbers were about a quarter too high, and absorption near the edge was often only half the measured."}, "notes": ["The onsets share the error of HSE06's gap. We have no test on such crystals, and in our tests on nine compounds of Pd, Pt or Ir without moments, none an oxide, fluoride or chloride, HSE06 missed the measured gap by 0.3 eV on average, either way.", "The remaining notes are on the crystal's structure and ground state.", "Nearly all the compounds of Ra from which the hull is built are copies of like elements' compounds, so a missing competing phase is likelier than usual."], "caution": "Some of these results are doubtful; see the notes after them.", "structure": {"cell": {"a": 9.349, "c": 8.145}, "sites": [["Ra", "3a", 0, 0, 0], ["Pd", "3b", 0, 0, 0.5], ["Cl", "18h", 0.1161, 0.8839, 0.6686]], "relaxed_in": "r²SCAN+rVV10", "starting_structure": "a guess, made by putting other elements into another crystal's structure, with its cell estimated from like compounds, by learned potentials and a fit to DFT's volumes"}, "values": {"refractive_index_at_long_wavelengths": 2.32, "electronic_permittivity": 5.36, "refractive_index_at_589_nm": 2.76, "refractive_index_at_589_nm_by_polarisation": {"across c": 2.66, "along c": 2.94}, "birefringence_at_long_wavelengths": 0.157, "birefringence_at_589_nm": 0.275, "abbe_number": null, "onset_of_direct_absorption_at_1_per_μm_eV": 2.25, "onset_above_band_gap_eV": 0.47, "onset_of_direct_absorption_at_10_per_μm_eV": 2.37, "direct_absorption_at_589_nm_per_μm": 0.047, "efficiency_of_an_ideal_solar_cell_0.5_μm_thick_by_direct_absorption_percent": 13.7}, "ground_state": {"method": "r²SCAN+rVV10", "program": "dft", "energy_above_hull_meV_per_atom": 0, "magnetic_order": "none"}, "notes_on_the_results": {"notes": ["Every transition is moved up by 0.92 eV, which makes the least direct gap 1.79 eV, as in HSE06. That is also its band gap.", "The transition across r²SCAN+rVV10's least direct gap, at Γ, is forbidden or nearly so: its Kane energy 2|p|²/m is under 0.01 eV. The first transition at that point whose mean Kane energy is 1 eV or more lies 0.62 eV higher.", "Direct absorption that is under 1 per μm, but can still matter in a thick piece, begins at the least direct gap of 1.79 eV.", "Some polarisation reaches 1 per μm at 2.22 eV, and at 2.31 eV all of them do, a spread of 0.08 eV. By axis, it is first reached at 2.31 eV across c and 2.22 eV along c.", "Up to 9 eV, the mean ε₂, smoothed by 0.1 eV, has peaks of 8.3 at 3.1 eV and 5.0 at 4.6 eV.", "Light of 589 nm lies above the direct gap, so the index there is the real part of a complex one, which we haven't tested and which can change fast with the wavelength. The mean index rises by 0.2736 from 656 to 486 nm, for an Abbe number of 6.4, which doesn't count, since the crystal absorbs at or near those wavelengths.", "Sunlight (AM1.5G) offers 20.0 mA/cm² above the band gap of 1.79 eV, of which a film 500 nm thick on a mirror, with no reflection at its front, absorbs 10.1. With only the radiative loss of a perfect absorber with that gap, a film's efficiency would be 13.7%. That is as uncertain as the absorption near the edge.", "The shift exceeds the gap that it corrects, so the strength of the absorption near the edge is uncertain.", "The remaining notes are on the crystal's structure and ground state.", "In our tests on compounds of Rh, Ir, Pd, Pt or Au with oxygen or a halogen, so narrow a gap in r²SCAN+rVV10 was typically 45 to 65% narrower than HSE06's, which may itself be too wide."]}, "run_times": {"this_property": ["HSE06 single point with band energies (8 atoms, 100 k-points, bands at 3 k-points): 28 s on 16 vCPUs (Intel Xeon).", "r²SCAN+rVV10 single point with independent-particle optics, 2 runs (8 atoms, 160 k-points): 34 s (1 k-point for the optics, 23 empty bands) and 6.4 min (48 empty bands, k·p interpolation between the k-points) on 4 vCPUs (Intel Xeon).", "Together these used 35 vCPU-minutes."]}}